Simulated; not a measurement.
{"formula": "HgCd3Se4", "space_group": "Pmn2_1", "property": "point defect", "of": {"defect": "Li on Hg's site"}, "method": {"name": "DD-RSH-CAM supercell at one k-point, with the atoms held where r²SCAN+rVV10 left them after a search in PBEsol, and corrected for its size", "program": "VASP 6.6.1, with our DFT code for the band gap and the permittivities, and pydefect 0.10.1 for the correction", "known_error": "Four deep acceptors' levels were 0.4 to 1.2 eV deeper than measured."}, "notes": ["Charges from +1 to −1 were calculated, in a supercell of 48 atoms whose images lie 10.3 Å apart. There, at one mean-value k-point, away from Γ, VASP relaxed ten defect structures with PBEsol, and then, with r²SCAN+rVV10, the best at each charge that the defect held. A relaxation stops, often at its first step in the second functional, once it is predicted to gain under 4 meV more in the first or 8 meV in the second, and that gain is counted. One that runs out of steps may have up to 50 meV left. The size correction (after Kumagai and Oba) uses a static permittivity of 11.6 to 12.4 by axis.", "This Li has no valence electron left to give once the defect's charge is −1, so at +1 the further holes are on the host's atoms. Only the nearest neighbours are listed, so longer bonds may be left out.", "The remaining notes are on the crystal's structure and ground state.", "Without spin–orbit coupling, a narrow gap in r²SCAN+rVV10 of a compound of Sb, Te, Hg or Tl can be too wide as well as too narrow.", "With spin–orbit coupling a gap in r²SCAN+rVV10 is usually too narrow, so it needn't be nearer the real one than the gap without."], "caution": "Some of these results are doubtful; see the notes after them.", "values": {"host_band_gap_eV": 1.56, "stable_charges": [1, -1], "further_charges_may_be_stable": true, "transition_levels": [{"charges": "+1/-1", "above_valence_band_eV": 0.1, "below_conduction_band_eV": 1.46}]}, "structure": {"cell": {"a": 8.643, "b": 7.488, "c": 7.061}, "sites": [["Hg", "2a", 0, 0.1661, 0], ["Cd", "2a", 0, 0.8335, 0.5008], ["Cd", "4b", 0.25, 0.6665, 0.0006], ["Se", "2a", 0, 0.1665, 0.6222], ["Se", "2a", 0, 0.8311, 0.1261], ["Se", "4b", 0.2485, 0.6658, 0.626]], "relaxed_in": "r²SCAN+rVV10", "starting_structure": "a calculated one from the Alexandria database"}, "ground_state": {"method": "r²SCAN+rVV10", "program": "our DFT code", "energy_above_hull_meV_per_atom": 11, "magnetic_order": "none"}, "notes_on_the_results": {"notes": ["VASP then ran DD-RSH-CAM on three of the defect's structures and on the perfect cell, with the atoms held. Those are the states that were stable in r²SCAN or might become so, and the hybrid hasn't tested any other charge. The valence-band top is the perfect cell's highest level, moved by r²SCAN's step from its k-point to the true top, and the gap of 1.6 eV is DD-RSH-CAM's by our DFT code. These values leave out spin–orbit coupling, which narrows the ground state's gap by 0.11 eV. DD-RSH-CAM's share of exact exchange falls from 100% at short range to 14% at long range, which is the inverse of the crystal's electronic permittivity, and is half way between at 0.4 Å.", "As the Fermi level rises through the gap, the defect's charge goes from +1 to −1. (+1/−1) lies 0.10 eV above the valence-band top and 1.46 eV below the conduction-band bottom. It takes more than one electron at once, but there the charge 0 lies 0.05 eV higher by a hydrogen-like estimate, so near that a negative U isn't shown.", "Counting from the valence-band top, the study from r²SCAN+rVV10's energies, in HSE06's gap of 1.1 eV, has (0/−1) shallow, about 0.05 eV from the valence-band top by a hydrogen-like model.", "At a charge of −1, it has 4 Se at 2.54 to 2.57 Å, where Hg had 4 Se at 2.66 Å. At a charge of +1, it has 4 Se at 2.41 to 2.70 Å, where Hg had 4 Se at 2.66 Å, and lies 0.7 Å off the site, and one Se atom has moved 1.2 Å towards the defect's site, and two Se have formed a bond of 2.44 Å.", "In DD-RSH-CAM some of the charge is in a band at a charge of 0, so that state is left out.", "These further numbers aren't settled. A state at a charge of 0 isn't counted, since some of the charge is in a band. If it is counted, then by DD-RSH-CAM's own states, at +1, 0 and −1, (+1/0) lies 0.02 eV above the valence-band top, and (0/−1) lies 0.18 eV above the valence-band top. The energy of so spread a hole depends on the cell. At its one k-point, the perfect crystal's highest filled level lies 0.20 eV below the valence-band top, and the hole gains up to 0.22 eV by exchange with itself.", "A charge of 0 came out stable in r²SCAN, and here its energy is only an estimate, so the level that skips it may be false.", "The level (+1/−1) lies so near the valence-band top that the charge +1 may not be stable.", "Another form of this crystal is 1 meV per atom lower, so this one may be unstable to a distortion that this supercell can't hold.", "The remaining notes are on the crystal's structure and ground state.", "The ground state's band edges weren't searched for again with spin–orbit coupling, so its gap with that may be too wide."]}, "run_times": {"this_property": ["Our DFT code, r²SCAN DFPT permittivity and Born charges with their ground state (16 atoms, 96 k-points, further k-points of its own for the field's response): 2.7 min on 16 vCPUs (AMD EPYC).", "Our DFT code, RPA@r²SCAN dielectric matrix at one q-point with its ground state (16 atoms, 2 k-points, 1,906 empty bands, 150 eV screening cutoff): 1.9 min on 16 vCPUs (AMD EPYC).", "Our DFT code, DD-RSH-CAM single point (16 atoms, 36 k-points): 2.9 min on 32 vCPUs (AMD EPYC).", "Our DFT code, r²SCAN single point, 2 runs (16 atoms): 14 s (24 k-points) and 29 s (96 k-points) on 4 vCPUs (AMD EPYC).", "Our DFT code, r²SCAN single point with band energies (16 atoms, 54 k-points, bands at 90 k-points): 44 s on 16 vCPUs (AMD EPYC).", "Our DFT code, r²SCAN single point with band energies (16 atoms, 54 k-points, bands at 4 k-points): 20 s on 4 vCPUs (AMD EPYC).", "Our DFT code, HSE06 single point (16 atoms, 36 k-points): 2.6 min on 32 vCPUs (AMD EPYC).", "Our DFT code, r²SCAN single point with band energies (16 atoms, 54 k-points, bands at 4 k-points): 40 s on 4 vCPUs (AMD EPYC).", "Our DFT code, r²SCAN DFPT Γ-point phonons, permittivity and Born charges with their ground state (16 atoms, 96 k-points, further k-points of its own for the field's response): 5.3 min on 16 vCPUs (AMD EPYC).", "pydefect, finite-size charge corrections, 12 runs: 2 to 3 s each on 4 vCPUs (AMD EPYC), summing to 28 s.", "Its runs, timed or not, include those on the perfect crystal, and the semilocal search for the defect's structures."]}}